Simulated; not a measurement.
{"formula": "YCl3", "space_group": "C2/m", "property": "spin–orbit splittings at the band edges", "method": {"name": "r²SCAN with spin–orbit coupling", "program": "dft", "known_error": "In our tests on 11 semiconductors with no atom heavier than tellurium, r²SCAN's split-off energies were typically 5% under the measured ones (in Carrier and Wei, arXiv:cond-mat/0403409), while its gaps are usually too narrow, and its spin splittings have had only one test against measurement (Sakano et al., arXiv:1205.3005)."}, "notes": ["The bands, and so the gap, were made self-consistent with spin–orbit coupling, with no atom moved.", "The crystal has an inversion, which with time reversal keeps every level twofold, so no band's spins are split.", "Coordinates of k are in the reciprocal axes of the conventional cell.", "The remaining notes are on the crystal's structure and ground state.", "A real form can lie above another if it is made at high pressure or temperature. DFT can also misrank two forms, as r²SCAN puts rutile above anatase, and hcp Co above bcc.", "The gap of a halide in r²SCAN+rVV10 is typically 25 to 35% too narrow, by our tests."], "structure": {"cell": {"a": 6.855, "b": 11.826, "c": 6.332, "beta": 110.98}, "sites": [["Y", "4g", 0, 0.1663, 0], ["Cl", "4i", 0.22, 0, 0.2527], ["Cl", "8j", 0.2408, 0.178, 0.755]], "relaxed_in": "r²SCAN+rVV10", "starting_structure": "a measured one from the Crystallography Open Database"}, "values": {"r²SCAN_gap_without_the_coupling_eV": 5.05, "r²SCAN_gap_with_the_coupling_eV": 5.04, "valence_top_at": "Γ", "conduction_bottom_at": "zone-boundary point k = (0, 1, 0)", "valence_spin_splitting_meV": 0, "valence_spin_splitting_coefficient_α_eV_Å": 0, "conduction_spin_splitting_meV": 0, "conduction_spin_splitting_coefficient_α_eV_Å": 0}, "ground_state": {"method": "r²SCAN+rVV10", "program": "dft", "energy_above_hull_meV_per_atom": 29, "magnetic_order": "none"}, "notes_on_the_results": {"notes": ["Without the coupling, neither edge is a threefold level that lies clear of the other bands, so no split-off energy is given.", "The remaining notes are on the crystal's structure and ground state.", "The crystal lies 29 meV per atom above another structure of this formula, one from our own calculations in space group Cmcm."]}, "run_times": {"this_property": ["r²SCAN single point, 2 runs (8 atoms): 6 s (36 k-points) and 11 s (180 k-points) on 4 vCPUs (AMD EPYC).", "r²SCAN single point with band energies, 2 runs (8 atoms, 36 k-points): 7 s (bands at 10 k-points) and 17 s (bands at 97 k-points) on 4 vCPUs (AMD EPYC).", "r²SCAN+SOC single point with band energies (8 atoms, 36 k-points, with a search for the band edges over many further k-points): 8 s on 16 vCPUs (AMD EPYC).", "Together these used 4.9 vCPU-minutes."]}}